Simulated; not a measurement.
{"formula": "CaAg2SnF8", "space_group": "P2/m", "property": "spin–orbit splittings at the band edges", "method": {"name": "r²SCAN with spin–orbit coupling", "program": "dft", "known_error": "In our tests on 11 semiconductors with no atom heavier than tellurium, r²SCAN's split-off energies were typically 5% under the measured ones (in Carrier and Wei, arXiv:cond-mat/0403409), while its gaps are usually too narrow, and its spin splittings have had only one test against measurement (Sakano et al., arXiv:1205.3005)."}, "notes": ["The bands, and so the gap, were made self-consistent with spin–orbit coupling, with no atom moved.", "The crystal has an inversion, which with time reversal keeps every level twofold, so no band's spins are split.", "Coordinates of k are in the reciprocal axes of the conventional cell.", "The remaining notes are on the crystal's structure and ground state.", "r²SCAN puts Cu's and Ag's filled d levels too high, so such a compound's gap is typically 1 to 2 eV too narrow, and can close."], "caution": "The crystal's structure or ground state is in some doubt; see the notes after the results.", "values": {"r²SCAN_gap_without_the_coupling_eV": 1.76, "r²SCAN_gap_with_the_coupling_eV": 1.71, "valence_top_at": "zone-boundary point k = (0.5, 0, 0)", "conduction_bottom_at": "Γ", "valence_spin_splitting_meV": 0, "valence_spin_splitting_coefficient_α_eV_Å": 0, "conduction_spin_splitting_meV": 0, "conduction_spin_splitting_coefficient_α_eV_Å": 0}, "structure": {"cell": {"a": 4.16, "b": 7.267, "c": 5.762, "beta": 96.02}, "sites": [["Ag", "2i", 0, 0.2436, 0], ["Ca", "1g", 0.5, 0, 0.5], ["Sn", "1h", 0.5, 0.5, 0.5], ["F", "2m", 0.0295, 0, 0.2724], ["F", "2n", 0.0888, 0.5, 0.2952], ["F", "4o", 0.4119, 0.2863, 0.7035]], "relaxed_in": "r²SCAN", "starting_structure": "a calculated one from the Alexandria database"}, "ground_state": {"method": "r²SCAN", "program": "dft", "energy_above_hull_meV_per_atom": 77, "magnetic_order": "none"}, "notes_on_the_results": {"notes": ["Without the coupling, neither edge is a threefold level that lies clear of the other bands, so no split-off energy is given.", "The remaining notes are on the crystal's structure and ground state.", "The crystal's relaxation moved far from the starting structure."]}, "run_times": {"this_property": ["r²SCAN+SOC single point with band energies (12 atoms, 48 k-points, with a search for the band edges over many further k-points): 14 s on 16 vCPUs (AMD EPYC)."]}}